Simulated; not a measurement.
{"formula": "Zn2NI", "space_group": "Pnma", "property": "Seebeck coefficient against doping and temperature", "of": {"carriers": "holes"}, "method": {"name": "Boltzmann equation at a constant relaxation time, on HSE06's bands with spin–orbit coupling, as our own script fitted them to its levels and r²SCAN's", "program": "The DFT code and BoltzTraP2 26.3.1", "known_error": "In our only tests with gaps over 1 eV in r²SCAN, on three oxides and TiCoSb, whose gaps reach 2.2 eV, it fell short of all 14 measured coefficients, typically by a third."}, "notes": ["BoltzTraP2 interpolated the bands from 123 k-points that symmetry leaves distinct, and misses further points near the edges by about 2 meV.", "Each mass is that of one parabolic band with as many holes and the same conductivity or Seebeck coefficient.", "The values without an axis are for grains of all orientations side by side.", "While one sign of carrier conducts, the coefficient depends on how the relaxation time changes with energy, and not on its length. The second set of values has scattering in proportion to the density of states, which in doped crystals missed measurements by more, nearly always falling short, and sometimes had the wrong sign.", "Doping only moves the Fermi level in the static crystal's bands, which is crude at 10²¹ per cm³. Phonon drag and polarons are left out, and whether the crystal can be so doped or so heated isn't calculated.", "The remaining notes are on the crystal's structure and ground state.", "The gap in r²SCAN is typically 20 to 30% too narrow, by our tests.", "With spin–orbit coupling a gap in r²SCAN is usually too narrow, so it needn't be nearer the real one than the gap without."], "caution": "Some of these results are doubtful; see the notes after them.", "values": {"net_doping_per_cm3": [1e+18, 1e+19, 1e+20, 1e+21], "seebeck_coefficient_microvolt_per_K": {"300 K": [619, 422, 241, 119], "600 K": [751, 553, 358, 177], "900 K": [799, 600, 403, 209]}, "seebeck_coefficient_with_scattering_by_density_of_states_microvolt_per_K": {"300 K": [514, 318, 136, 10], "600 K": [646, 448, 254, 87], "900 K": [722, 524, 327, 146]}, "seebeck_coefficient_by_axis_microvolt_per_K": {"a": {"300 K": [618, 421, 236, 103], "600 K": [738, 540, 344, 162], "900 K": [785, 587, 389, 195]}, "b": {"300 K": [630, 435, 267, 176], "600 K": [799, 601, 406, 220], "900 K": [836, 637, 439, 242]}, "c": {"300 K": [613, 416, 232, 100], "600 K": [730, 532, 336, 152], "900 K": [779, 580, 383, 189]}}, "conductivity_over_relaxation_time_1e18_per_ohm_m_s": {"300 K": [0.019, 0.18, 1.7, 12], "600 K": [0.011, 0.11, 1.1, 9.0], "900 K": [0.0078, 0.077, 0.77, 6.9]}, "conductivity_over_relaxation_time_by_axis_1e18_per_ohm_m_s": {"a": {"300 K": [0.033, 0.33, 3.1, 21], "600 K": [0.018, 0.18, 1.8, 14], "900 K": [0.012, 0.12, 1.2, 10]}, "b": {"300 K": [0.0099, 0.098, 0.9, 8.3], "600 K": [0.008, 0.08, 0.79, 7.6], "900 K": [0.0069, 0.069, 0.69, 6.6]}, "c": {"300 K": [0.013, 0.13, 1.2, 7.9], "600 K": [0.0067, 0.067, 0.65, 5.1], "900 K": [0.0043, 0.043, 0.42, 3.6]}}, "fermi_level_below_the_valence_band_top_eV": {"300 K": [-0.12, -0.06, 0.01, 0.1], "600 K": [-0.32, -0.2, -0.08, 0.05], "900 K": [-0.55, -0.37, -0.19, 0.0]}, "conductivity_mass_in_electron_masses": {"300 K": [1.5, 1.5, 1.6, 2.3], "600 K": [2.6, 2.6, 2.6, 3.1], "900 K": [3.6, 3.6, 3.7, 4.1]}, "seebeck_mass_in_electron_masses": {"300 K": [2.6, 2.7, 2.9, 4.5], "600 K": [3.7, 3.7, 3.7, 3.9], "900 K": [3.5, 3.5, 3.5, 3.5]}, "highest_power_factor_over_relaxation_time_1e10_W_per_m_K2_s": {"300 K": 18, "600 K": 28, "900 K": 30}, "doping_at_that_power_factor_per_cm3": {"300 K": 1e+21, "600 K": 1e+21, "900 K": 1e+21}, "seebeck_coefficient_at_that_power_factor_microvolt_per_K": {"300 K": 119, "600 K": 177, "900 K": 209}, "gap_of_these_bands_eV": 2.77}, "structure": {"cell": {"a": 6.378, "b": 6.252, "c": 7.952}, "sites": [["Zn", "4a", 0, 0, 0], ["Zn", "4c", 0.1564, 0.25, 0.2992], ["N", "4c", 0.4434, 0.25, 0.3734], ["I", "4c", 0.4174, 0.25, 0.8827]], "relaxed_in": "r²SCAN", "starting_structure": "a calculated one from the Materials Project"}, "ground_state": {"method": "r²SCAN", "program": "dft", "energy_above_hull_meV_per_atom": 0, "magnetic_order": "none"}, "notes_on_the_results": {"notes": ["The bands are r²SCAN's, corrected by a fit to HSE06's own levels at 38 k-points. Near the edges the fit misses a point that is left out of it by about 6 meV, on average.", "The bands have a gap of 2.77 eV, against a gap of 2.18 eV in r²SCAN with spin–orbit coupling.", "Within 0.3 eV of their top, the valence bands have maxima at a point near k = (0, 0.38, 0) (2 valleys), at the zone-boundary point k = (0, 0.5, 0) (one valley, 0.03 eV lower), at the zone-boundary point k = (0.5, 0, 0) (one valley, 0.10 eV lower) and at a point near k = (0.5, 0.25, 0.5) (2 valleys, 0.13 eV lower). Here k is in the reciprocal axes of the conventional cell. Valleys with a barrier of under 15 meV between them count as one.", "The highest power factor is sought among the dopings of 10¹⁷ to 10²¹ per cm³ that give the coefficient the carriers' own sign, and leave the Fermi level within 0.5 eV of the gap. At 300, 600 and 900 K it is still rising at one of those limits."]}, "run_times": {"this_property": ["r²SCAN+SOC single point with band energies, 5 runs (16 atoms, 36 k-points): from 13 s (bands at 8 k-points) to 58 s (bands at 82 k-points) on 16 vCPUs (AMD EPYC), summing to 2.3 min.", "Gaussian-process model of a hybrid's correction to the bands, 3 runs: 1 s each on 4 vCPUs (Intel Xeon), summing to 3 s.", "HSE06+SOC single point with band energies, 5 runs (16 atoms, 3×3×3 k-mesh, bands at 6 k-points, light settings): 68 to 84 s each on 32 vCPUs (AMD EPYC), summing to 6.2 min.", "BoltzTraP2, band interpolation and Boltzmann transport (16 atoms, 10 bands, 123 irreducible k-points): 3 s on 4 vCPUs (Intel Xeon).", "BoltzTraP2, band interpolation and search for valleys (16 atoms, 10 bands, 123 irreducible k-points): 2 s on 4 vCPUs (Intel Xeon).", "Together these used 4.0 vCPU-hours."]}}